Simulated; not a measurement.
{"formula": "Ac2ScInS6", "space_group": "P2_1/c", "property": "orbital make-up of the electronic states", "method": {"name": "r²SCAN, with Löwdin's projections of the states", "program": "our DFT code", "known_error": "In our tests on 61 crystals, our DFT code and VASP agreed within 0.05 eV on a centre and 1 point on a share nine times in ten, but another choice of orbitals often changes a share by 10 to 60% of itself, and typically moves a centre by 0.1 eV, or by 0.3 for an early metal's d and 0.7 for a metal's p."}, "notes": ["Our DFT code projects the states on free atoms' orbitals, made orthogonal by Löwdin's method, and our own script averages over energy, so counts and shares are approximate.", "A shell's centre is the mean energy of the middle 80% of its filled states, over all its element's atoms, and its marks are the means around their 10% and 90% points. Its count includes its share of the bonds, so a formally empty shell has one too.", "Energies are from the valence-band top, and states are counted down to −12 eV, or −17 for Sc 3d, In 5s, In 5p, Ac 6d and S 3p. A shell may have gaps between its marks, so its centre is a mean and needn't be a level. Weight in a distant band can pull a mark far out, and the centre too.", "The shares of the highest filled and the lowest empty state are means over any states that are degenerate with them. Those within 0.3 eV can differ, since a flatter band nearby can outweigh that state.", "The rest of the states lies in shells that aren't named, such as most elements' outer s, or in no orbital, as between the atoms. Most metals' empty p shells aren't projected on, so their neighbours' counts and shares take in part of that weight.", "The d shells of Sc and Ac are wide enough to take in part of the neighbours' states, so their weight in the filled states can be too high.", "The f shell of Ac is empty in the free atom, so its count is mixed in from other states, and its weight in the filled states depends much on the projection.", "These states are calculated without spin–orbit coupling, which would split In 5p.", "The remaining notes are on the crystal's structure and ground state.", "The gap in r²SCAN is typically 20 to 30% too narrow, by our tests."], "values": {"filled_shells": {"Sc 3d": {"electrons_per_atom": 1.6, "centre_eV": null, "lower_mark_eV": null, "upper_mark_eV": -0.9}, "In 5s": {"electrons_per_atom": 0.8, "centre_eV": -6.32, "lower_mark_eV": -12.2, "upper_mark_eV": -3.9}, "In 5p": {"electrons_per_atom": 1.5, "centre_eV": null, "lower_mark_eV": null, "upper_mark_eV": -2.0}, "Ac 6d": {"electrons_per_atom": 1.7, "centre_eV": null, "lower_mark_eV": null, "upper_mark_eV": -0.9}, "Ac 5f": {"electrons_per_atom": 0.5, "centre_eV": -3.0, "lower_mark_eV": -11.2, "upper_mark_eV": -0.5}, "S 3p": {"electrons_per_atom": 4.7, "centre_eV": -1.74, "lower_mark_eV": -3.7, "upper_mark_eV": -0.5}}, "shares_within_0.3_eV_of_the_valence_band_top_percent": {"S 3p": 92, "Ac 5f": 2, "Ac 6d": 2, "Sc 3d": 1, "the rest": 3}, "shares_within_0.3_eV_of_the_conduction_band_bottom_percent": {"Sc 3d": 38, "In 5s": 28, "S 3p": 15, "Ac 6d": 7, "Ac 5f": 2, "In 5p": 1, "the rest": 9}, "shares_of_the_highest_filled_state_percent": {"S 3p": 96, "Ac 6d": 1, "Ac 5f": 1, "the rest": 2}, "shares_of_the_lowest_empty_state_percent": {"Sc 3d": 41, "In 5s": 30, "S 3p": 11, "Ac 6d": 7, "Ac 5f": 1, "the rest": 9}}, "structure": {"cell": {"a": 6.761, "b": 7.35, "c": 11.872, "beta": 124.38}, "sites": [["Sc", "2a", 0, 0, 0], ["In", "2d", 0.5, 0, 0.5], ["Ac", "4e", 0.2815, 0.0904, 0.7514], ["S", "4e", 0.1417, 0.0232, 0.2488], ["S", "4e", 0.2359, 0.6928, 0.0532], ["S", "4e", 0.3623, 0.1877, 0.0515]], "relaxed_in": "r²SCAN", "starting_structure": "a calculated one from the Alexandria database"}, "ground_state": {"method": "r²SCAN", "program": "our DFT code", "energy_above_hull_meV_per_atom": 3, "magnetic_order": "none"}, "notes_on_the_results": {"notes": ["Part of Sc 3d lies far down, among the s bands, which pull its lower mark down to −8.8 eV, and can pull its centre too, which comes out at −2.44 eV, so neither is given as a value.", "Part of In 5p lies far down, among the s bands, which pull its lower mark down to −12.8 eV, and can pull its centre too, which comes out at −6.13 eV, so neither is given as a value.", "Part of Ac 6d lies far down, among the s bands, which pull its lower mark down to −11.6 eV, and can pull its centre too, which comes out at −3.72 eV, so neither is given as a value."]}, "run_times": {"this_property": ["Our DFT code, r²SCAN single point with density of states (20 atoms, 48 k-points, 384-point k-mesh for the density of states): 92 s on 16 vCPUs (Intel Xeon)."]}}